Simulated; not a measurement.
{"subject": "A step of wet etching: the Si–O bond of Si(CH₃)(OH)₂–OSi(OH)₃, attacked in water by water, helped by H₃PO₄, with 3 further water molecules", "context": "The cluster is a free molecule that stands for one site of a low-k organosilicate, with no lattice to hold it. The etchant is met in hot phosphoric acid. Clusters and etchants are crossed systematically, so this needn't be a workable etch, and one step's rate isn't a film's etch rate.", "cluster_smiles": "C[Si:1](O)(O)[O:2][Si](O)(O)O", "etchant_smiles": "[OH2:3].OP(O)(O)=O", "numbered_atoms": "1 is the centre, 2 leaves it, and 3 or an atom like it attacks. Protons on N, O, S and halogens are free to move, so the names are of the starting forms.", "total_charge": 0, "method": {"search": "A learned potential (OrbMol-v2), with a correction for the solvent that we fitted to DFT, searched at random for the complexes, intermediates and saddles, with protons passing directly or by way of the other molecules. It kept only paths on which the named etchant breaks the named bond, though a water may bind the centre too, and which leave the cluster's other bonds whole. So an attack by another of the molecules, on another bond or on a capping group may be faster. Most of that search ran on a quicker network that we taught to copy the potential, which then refined the lowest. All structures are closed shells, so no path by way of radicals, or of the solid's own electrons and holes, was searched.", "structures_and_vibrations": "B3LYP-D4 in PySCF, in a C-PCM continuum of water with SMD's radii (but at least 2 Å for metals), then converged the lowest candidates, followed each saddle downhill to both its ends by relaxations in short steps, and gave the vibrations, by differences of its forces. Its basis is def2-SVP on H to F, and def2-TZVP on heavier atoms without the main groups' f functions, with diffuse functions on N, chalcogens and halogens. Every structure, vibration and energy here is from DFT or beyond. ", "energies": "Final energies are single points by PySCF, in the def2-TZVPD basis with density fitting, in SMD's continuum of water at 25 °C, with SMD18's radii for Br and I and at least 2 Å for each metal. Elements past Kr have def2's scalar-relativistic core potentials, and there is no other relativity, no spin–orbit coupling and no counterpoise correction. The second continuum is C-PCM, with 1.2 times the van der Waals radii (1.32 Å for H, and at least 2.4 Å for metals) and no surface tensions. The values in a vacuum are on the same structures. There most ions with two or more negative charges don't bind their last electrons, which only the basis holds in. CCSD(T) is a composite estimate of its basis limit in a vacuum, with ωB97M-V's solvation energy added: Hartree–Fock in quadruple zeta, MP2's correlation extrapolated from triple and quadruple zeta (both by PySCF), and Psi4's DLPNO-CCSD(T) less its local MP2 in triple zeta, with its normal cut-offs, but for a tight one on pairs and looser ones on triples. The bases are jun-cc-pV(n+d)Z for H, B to F and Al to Cl, cc-pwCVnZ for the d block, and aug-cc-pwCVnZ less its highest diffuse shell for the heavier p block, with core potentials from Cu on. The d block's outer cores and the heavier p block's d shells are correlated, and other cores are frozen. On 14 small reactions of ours, the local approximation was 0.014 eV (0.6% of their mean size) from canonical CCSD(T) on average, and at most 0.04 eV (3%), and bound every complex a little too weakly.", "charges_and_bond_orders": "Charges, Wiberg's bond orders (both in intrinsic atomic orbitals) and frontier levels are ωB97M-V's in SMD. Atoms are numbered by their lines in that point's own structure, and angles are in degrees.", "free_energies": "A free energy adds to each method's energy the zero-point and thermal terms of a rigid rotor and harmonic oscillator, with Grimme's free-rotor entropy for soft modes, at 1 mol/L. Each state is the lowest arrangement that was found for it, with no symmetry number or entropy of conformers, so values are for one bond. Changes of conformer and of hydrogen bonds, the moves of protons away from an intermediate's centre or within the reactants' and products' complexes, and a metal's uptake of water are all taken to be fast.", "barriers_and_rates": "The barrier is the largest rise in free energy along the path, from the separate reactants, their complex, or any intermediate that is reached before that rise's top. B3LYP-D4, with estimated thermal terms, judges which minima off the path are so reached. But where such a minimum seemed deep enough to raise the barrier, and its way in lay within about 30 kJ/mol of that top, ωB97M-V at 25 °C settles it for all methods. Every method's barrier is along the path that is lowest by ωB97M-V, which needn't be its own lowest. Rates are Eyring's, with no tunnelling or recrossing. The continuum is that of pure water at 25 °C at every temperature, which is a rough stand-in for a hot or concentrated bath, and its own entropy is counted in the energy. Bringing molecules together costs a gas's entropy here, so a barrier from the separate reactants probably grows too fast with temperature, by roughly 15 kJ/mol in 100 K, and these rates give no reliable activation energy."}, "known_errors": "These calculations missed their check against measurements, in every method. On 31 measured rates of molecules in water, ωB97M-V's barriers are 13 kJ/mol (17%) off on average, which is over a hundredfold in rate. It orders 49 of 53 clearly different pairs of molecules' rates rightly, but its differences are about as far off as the measured ones are large. Against 19 etch rates of Si, Ge and their compounds, each taken as one site's barrier, it's 27 kJ/mol (30%) off, and orders only 16 of 21 clear pairs rightly, so it doesn't predict selectivities. Its 22 activation energies are 30 kJ/mol (51%) too low on average. No molecule tested an oxidation, fluoride's attack on Si, or any bond of Si or Ge but Si–O, and nothing tested HfO₂, ZrO₂, a low-k film or any III–V compound but AlN. For Si–O bonds, ωB97M-V's barriers are 13 kJ/mol (19%) too high on average for four methylsiloxanes with H₃O⁺ and OH⁻, but 30 (30%) too low against six etch rates of silica. Water's own path also runs in such a bath, so a barrier above water's doesn't mean that this etchant slows the step. In our own tests, three new searches in place of the one, with an earlier and less thorough way of following them up, moved 102 barriers by 4 kJ/mol (6%) on average, 13 of them by over 10, and by at most 26. Converging and vibrating the structures again in a triple-zeta basis on every atom moved 21 smaller cases' barriers by 1.2 kJ/mol (1.4%) on average, and by at most 4. The forces leave out the grid's response. Adding it, on a finer grid, moved 34 structures' free energies by 0.3 kJ/mol on average (0.4% of a typical barrier), and by at most 3.", "separate_reactants": {"about": "The zero of every level is the cluster alone at 1 mol/L, and the etchant together with its waters at 1 mol/L, each in the continuum.", "cluster": {"centre": "Si2", "centre's_charge": 1.86, "centre's_neighbours": [{"atoms": "Si2–O5", "group": "O(Si), which leaves", "length_ang": 1.644, "bond_order": 0.7, "charge": -1.02, "hydrogen_bonds_accepted": 0}, {"atoms": "Si2–C1", "group": "CH₃", "length_ang": 1.836, "bond_order": 0.81, "charge": -0.94, "angle_from_the_leaving_atom": 112}, {"atoms": "Si2–O3", "group": "OH", "length_ang": 1.657, "bond_order": 0.72, "charge": -0.9, "hydrogen_bonds_accepted": 1, "angle_from_the_leaving_atom": 102}, {"atoms": "Si2–O4", "group": "OH", "length_ang": 1.644, "bond_order": 0.77, "charge": -0.91, "hydrogen_bonds_accepted": 0, "angle_from_the_leaving_atom": 110}], "highest_filled_eV": -11.26, "lowest_empty_eV": 0.559}, "etchant_with_its_waters": {"molecules": "H₃PO₄ + 4 H₂O", "highest_filled_eV": -11.133}}, "mechanism": "direct: no adduct of the new group was found to lie on the path", "lowest_path_found": [{"point": "the reactants' complex", "molecules": "Si₂CH₈O₆ + H₂PO₄⁻ + H₃O⁺ + 3 H₂O", "free_energy_at_25_C_kJ_per_mol": {"ωB97M-V": 16.3, "PBE0-D3(BJ)": 3.2, "r²SCAN-D4": 0.5, "LC-ωPBE-D3(BJ)": 12.9}, "energy_without_thermal_terms_by_ωB97M-V_kJ_per_mol": -64.7, "centre": "Si2", "centre's_charge": 1.84, "centre's_neighbours": [{"atoms": "Si2–O5", "group": "O(Si), which leaves", "length_ang": 1.643, "bond_order": 0.7, "charge": -1.01, "hydrogen_bonds_accepted": 0}, {"atoms": "Si2–C1", "group": "CH₃", "length_ang": 1.839, "bond_order": 0.81, "charge": -0.94, "angle_from_the_leaving_atom": 110}, {"atoms": "Si2–O3", "group": "OH", "length_ang": 1.642, "bond_order": 0.77, "charge": -0.93, "hydrogen_bonds_accepted": 0, "angle_from_the_leaving_atom": 110}, {"atoms": "Si2–O4", "group": "OH", "length_ang": 1.648, "bond_order": 0.73, "charge": -0.9, "hydrogen_bonds_accepted": 1, "angle_from_the_leaving_atom": 109}]}, {"point": "saddle 1", "what": "Between the two ends of its descents, Si2–O16 forms, Si2–O5 breaks, H31 moves from O14 to O5 and H33 moves from O16 to O18.", "unstable_mode_per_cm": "558i", "that_mode_mostly_changes": ["O14–H31", "O5–H31"], "free_energy_at_25_C_kJ_per_mol": {"ωB97M-V": 85.7, "PBE0-D3(BJ)": 80.5, "r²SCAN-D4": 73.4, "LC-ωPBE-D3(BJ)": 84.2, "ωB97M-V in C-PCM": 89.5}, "energy_without_thermal_terms_by_ωB97M-V_kJ_per_mol": 9.2, "centre": "Si2", "centre's_charge": 1.78, "centre's_neighbours": [{"atoms": "Si2–O5", "group": "OH(Si), which leaves", "length_ang": 1.898, "bond_order": 0.42, "charge": -0.91, "hydrogen_bonds_accepted": 0}, {"atoms": "Si2–C1", "group": "CH₃", "length_ang": 1.858, "bond_order": 0.8, "charge": -0.92, "angle_from_the_leaving_atom": 91}, {"atoms": "Si2–O3", "group": "OH", "length_ang": 1.648, "bond_order": 0.77, "charge": -0.91, "hydrogen_bonds_accepted": 0, "angle_from_the_leaving_atom": 94}, {"atoms": "Si2–O4", "group": "OH", "length_ang": 1.67, "bond_order": 0.71, "charge": -0.88, "hydrogen_bonds_accepted": 1, "angle_from_the_leaving_atom": 92}, {"atoms": "Si2–O16", "group": "OH₂", "length_ang": 1.949, "bond_order": 0.37, "charge": -0.7, "hydrogen_bonds_accepted": 0, "angle_from_the_leaving_atom": 179}], "other_changing_bonds": [{"atoms": "O5–H31", "length_ang": 1.164, "bond_order": 0.46}, {"atoms": "O14–H31", "length_ang": 1.263, "bond_order": 0.37}]}, {"point": "the products' complex", "molecules": "SiCH₆O₃ + SiH₄O₄ + H₃PO₄ + 3 H₂O", "free_energy_at_25_C_kJ_per_mol": {"ωB97M-V": 22.8, "PBE0-D3(BJ)": 10.1, "r²SCAN-D4": 9.6, "LC-ωPBE-D3(BJ)": 19.2, "ωB97M-V in C-PCM": 15.5}, "energy_without_thermal_terms_by_ωB97M-V_kJ_per_mol": -42.3, "centre": "Si2", "centre's_charge": 1.85, "centre's_neighbours": [{"atoms": "Si2–O5", "group": "OH(Si), which leaves", "length_ang": 4.562, "bond_order": 0, "charge": -0.94, "hydrogen_bonds_accepted": 0}, {"atoms": "Si2–C1", "group": "CH₃", "length_ang": 1.835, "bond_order": 0.83, "charge": -0.94}, {"atoms": "Si2–O3", "group": "OH", "length_ang": 1.666, "bond_order": 0.7, "charge": -0.87, "hydrogen_bonds_accepted": 1}, {"atoms": "Si2–O4", "group": "OH", "length_ang": 1.662, "bond_order": 0.7, "charge": -0.87, "hydrogen_bonds_accepted": 1}, {"atoms": "Si2–O17", "group": "OH", "length_ang": 1.632, "bond_order": 0.78, "charge": -0.89, "hydrogen_bonds_accepted": 1}]}], "barrier": {"at_25_C_kJ_per_mol": {"ωB97M-V": 85.7, "PBE0-D3(BJ)": 80.5, "r²SCAN-D4": 73.4, "LC-ωPBE-D3(BJ)": 84.2, "ωB97M-V in C-PCM": 89.5}, "range_over_the_methods_kJ_per_mol": 16.1, "that_range_as_percent_of_ωB97M-V's_barrier": 19, "by_ωB97M-V_it_runs": "from the separate reactants to saddle 1", "its_parts_by_ωB97M-V_kJ_per_mol": {"energy_in_a_vacuum": -56.1, "the_continuum": 65.4, "zero_point_energy": 11.4, "thermal_enthalpy": -6.3, "minus_T_times_entropy": 71.4}, "the_same_rise_by_the_structures'_B3LYP-D4_kJ_per_mol": 83.1}, "rates": [{"celsius": 25, "barrier_by_ωB97M-V_kJ_per_mol": 85.7, "log10_of_the_rate_per_second_with_1_mol_per_L_of_etchant": {"ωB97M-V": -2.2, "PBE0-D3(BJ)": -1.3, "r²SCAN-D4": -0.1, "LC-ωPBE-D3(BJ)": -2.0, "ωB97M-V in C-PCM": -2.9}, "log10_of_the_dilute_rate_constant_from_the_separate_reactants_by_ωB97M-V_L_per_mol_s": -2.2}, {"celsius": 80, "barrier_by_ωB97M-V_kJ_per_mol": 99.0, "log10_of_the_rate_per_second_with_1_mol_per_L_of_etchant": {"ωB97M-V": -1.8, "PBE0-D3(BJ)": -1.0, "r²SCAN-D4": 0.0, "LC-ωPBE-D3(BJ)": -1.5, "ωB97M-V in C-PCM": -2.3}}, {"celsius": 160, "barrier_by_ωB97M-V_kJ_per_mol": 118.5, "log10_of_the_rate_per_second_with_1_mol_per_L_of_etchant": {"ωB97M-V": -1.3, "PBE0-D3(BJ)": -0.7, "r²SCAN-D4": 0.2, "LC-ωPBE-D3(BJ)": -1.1, "ωB97M-V in C-PCM": -1.8}}], "net_reaction": {"about": "That bond's reaction with the neutral reagent, between separate molecules in the continuum with no explicit water, each at 1 mol/L but for water, which is pure. Against eight measured equilibria, ωB97M-V's net reactions are 28 kJ/mol (109%) too favourable for the four in which HF replaces a borate's OH, and 6 (47%) off on average for the rest.", "smiles": "C[Si](O)(O)O[Si](O)(O)O + O >> C[Si](O)(O)O + O[Si](O)(O)O", "free_energy_at_25_C_kJ_per_mol": {"ωB97M-V": 4.4, "PBE0-D3(BJ)": 4.9, "r²SCAN-D4": 3.5, "LC-ωPBE-D3(BJ)": 5.9, "CCSD(T)": 5.7, "ωB97M-V in C-PCM": 6.7}, "energy_without_thermal_terms_by_ωB97M-V_kJ_per_mol": 22.9}, "other_saddles_or_held_points": {"about": "These are the structures' own B3LYP-D4 energies, with no thermal terms, above the reactants' complex. None is on the paths above.", "list": [{"between": ["the reactants' complex", "an adduct"], "is_a_saddle": true, "energy_kJ_per_mol": 89.1, "changing_bonds_ang": ["Si–O 2.27"]}, {"between": ["the reactants' complex", "an adduct"], "is_a_saddle": true, "energy_kJ_per_mol": 99.0, "changing_bonds_ang": ["Si–O 1.98", "O–H 1.14", "O–H 1.30"]}, {"between": ["the products' complex", "an adduct"], "is_a_saddle": true, "energy_kJ_per_mol": 102.9, "changing_bonds_ang": ["Si–O 2.32", "O–H 1.07", "O–H 1.41"]}, {"between": ["an adduct", "an adduct"], "is_a_saddle": true, "energy_kJ_per_mol": 104.4, "changing_bonds_ang": ["O–H 1.13", "O–H 1.30"]}]}, "starts_in_the_search": 9018, "series": ["Si–OSi(OH)₃, with OH or CH₃ on the centre, in which what changes is the number of CH₃ groups on the centre", "Si(CH₃)(OH)₂–OSi(OH)₃ with each etchant"], "structures_ang": {"the separate cluster": ["C 2.202 -0.424 -1.219", "Si 0.747 -0.861 -0.187", "O -0.533 -1.465 -1.049", "O 1.252 -1.930 0.954", "O 0.080 0.462 0.525", "Si -1.331 1.271 0.646", "O -1.255 2.757 -0.022", "O -1.730 1.491 2.215", "O -2.477 0.441 -0.173", "H 3.002 0.012 -0.599", "H 1.919 0.311 -1.988", "H 2.605 -1.317 -1.722", "H -0.440 -2.293 -1.544", "H 0.608 -2.295 1.581", "H -0.762 3.458 0.430", "H -1.741 0.724 2.807", "H -2.147 -0.343 -0.656"], "the reactants' complex": ["C -1.246 3.257 -1.484", "Si -0.713 1.511 -1.258", "O -0.816 0.743 -2.706", "O 0.843 1.429 -0.724", "O -1.685 0.762 -0.165", "Si -2.141 -0.482 0.762", "O -3.754 -0.628 0.558", "O -1.721 -0.168 2.316", "O -1.437 -1.889 0.304", "O -0.644 -2.015 -2.354", "O 0.629 -1.129 3.299", "P 1.577 -0.900 2.038", "O 3.017 -1.260 2.618", "O 1.614 0.550 1.646", "O 1.174 -1.883 0.957", "O -0.407 2.092 2.727", "O 2.730 0.236 -2.216", "O 1.816 -2.024 -1.490", "H -2.284 3.310 -1.850", "H -1.186 3.801 -0.528", "H -0.597 3.771 -2.211", "H 3.608 0.437 -1.857", "H 1.081 1.086 0.184", "H -4.231 -1.320 1.040", "H -1.377 0.756 2.503", "H -0.482 -1.993 0.567", "H -0.999 -2.690 -2.953", "H -1.107 -2.125 -1.491", "H -0.313 -0.904 3.084", "H 3.153 -2.202 2.818", "H -0.750 -0.239 -2.706", "H 0.901 -2.079 -1.922", "H 0.401 1.661 2.358", "H -0.616 2.811 2.111", "H 2.091 0.794 -1.699", "H 2.243 -1.133 -1.798", "H 1.629 -1.942 -0.478"], "saddle 1": ["C -1.457 0.889 -1.628", "Si -1.307 -0.768 -0.800", "O -2.618 -1.633 -0.301", "O 0.178 -1.528 -0.719", "O -1.037 0.068 0.883", "Si -1.341 -0.351 2.468", "O -1.679 0.965 3.344", "O -0.055 -1.197 2.993", "O -2.648 -1.338 2.487", "O 2.147 -0.682 -2.375", "O 3.033 0.877 -0.434", "P 2.209 0.718 0.899", "O 3.080 1.508 1.965", "O 0.902 1.519 0.824", "O 1.986 -0.726 1.253", "O -1.559 -1.656 -2.516", "O 0.009 3.014 3.009", "O 0.149 -0.868 -4.329", "H -1.749 0.826 -2.684", "H -2.201 1.500 -1.093", "H -0.495 1.421 -1.566", "H -2.837 -1.621 0.650", "H 0.734 -1.381 0.079", "H -1.063 1.750 3.306", "H 0.770 -1.110 2.450", "H -3.499 -0.995 2.802", "H 1.443 -1.121 -1.830", "H 2.802 -1.373 -2.563", "H 2.729 0.294 -1.202", "H 3.970 1.146 2.124", "H -0.142 0.809 0.820", "H -1.538 -2.628 -2.489", "H -0.920 -1.367 -3.251", "H 0.477 2.639 2.231", "H 0.688 3.094 3.697", "H 0.947 -0.677 -3.786", "H -0.109 -0.017 -4.717"], "the products' complex": ["C 4.554 0.709 0.242", "Si 2.871 -0.021 0.209", "O 2.861 -1.605 -0.307", "O 2.134 0.063 1.696", "O -0.495 2.667 1.711", "Si -1.371 1.339 1.410", "O -1.864 1.229 -0.151", "O -2.680 1.464 2.378", "O -0.538 -0.044 1.761", "O -4.369 0.315 -0.864", "O -1.557 -2.696 -2.117", "P -0.531 -1.934 -1.245", "O -0.971 -2.145 0.251", "O 0.785 -2.751 -1.506", "O -0.361 -0.474 -1.553", "O -4.003 -2.173 -1.820", "O 1.891 0.769 -0.830", "O 1.198 3.379 -0.222", "H 4.505 1.774 0.518", "H 5.184 0.190 0.983", "H 5.035 0.621 -0.744", "H 3.340 -2.274 0.208", "H 2.610 -0.222 2.492", "H -1.321 0.645 -0.746", "H -3.312 0.730 2.408", "H 0.453 0.006 1.831", "H -3.504 0.682 -0.566", "H -4.936 0.337 -0.077", "H -2.568 -2.464 -1.977", "H -0.801 -1.361 0.865", "H 1.604 -2.354 -1.085", "H -4.147 -1.264 -1.435", "H -4.398 -2.792 -1.186", "H 1.988 3.844 0.093", "H 1.046 0.338 -1.134", "H 0.151 2.981 1.018", "H 1.517 2.492 -0.510"]}, "run_times": ["search by a learned potential (OrbMol-v2) plus a model of solvation (37 atoms): 1,249 s on 32 vCPUs (AMD EPYC).", "convergence of saddles, with the descents to their ends, by B3LYP-D4 in C-PCM water, in PySCF, 5 runs (37 atoms): 1,372 to 2,529 s each on 16 vCPUs (AMD EPYC, Intel Xeon).", "relaxation of the lowest candidates by B3LYP-D4 in C-PCM water, in PySCF, 3 runs (37 atoms): 575 to 939 s each on 16 vCPUs (AMD EPYC, Intel Xeon).", "vibrations by B3LYP-D4 in C-PCM water, in PySCF, 6 runs (37 atoms): 897 to 1,279 s each on 32 vCPUs (AMD EPYC, Intel Xeon).", "def2-TZVPD single points in PySCF, in four functionals in SMD water, and in ωB97M-V also in C-PCM and a vacuum, 5 runs (37 atoms): 701 to 941 s each on 16 vCPUs (AMD EPYC).", "search by a learned potential (OrbMol-v2) plus a model of solvation, 4 runs (11 to 20 atoms): 84 to 636 s each on 16 vCPUs (AMD EPYC, Intel Xeon).", "relaxation of the lowest candidates by B3LYP-D4 in C-PCM water, in PySCF, 3 runs (17 to 20 atoms): 146 to 182 s each on 8 vCPUs (AMD EPYC).", "vibrations by B3LYP-D4 in C-PCM water, in PySCF, 3 runs (17 to 20 atoms): 207 to 352 s each on 16 vCPUs (AMD EPYC, Intel Xeon).", "def2-TZVPD single points in PySCF, in four functionals in SMD water, and in ωB97M-V also in C-PCM and a vacuum, 6 runs (3 to 20 atoms): 18 to 464 s each on 4 vCPUs (AMD EPYC, Intel Xeon).", "search by a learned potential (OrbMol-v2) plus a model of solvation, 2 runs (3 to 9 atoms): 10 to 208 s each on 4 vCPUs (AMD EPYC).", "relaxation of the lowest candidates by B3LYP-D4 in C-PCM water, in PySCF, 3 runs (3 to 11 atoms): 17 to 64 s each on 4 vCPUs (AMD EPYC).", "vibrations by B3LYP-D4 in C-PCM water, in PySCF, 3 runs (3 to 11 atoms): 7 to 157 s each on 4 vCPUs (AMD EPYC)."]}